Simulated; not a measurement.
{"material": "amorphous SiO₂/largely crystalline HfO₂ with an oxide layer of 50% Be and 50% Ti", "family": "dipole layers between amorphous silica and largely crystalline hafnia", "design": {"dopant": "Ti", "codopant": "Be", "share": 50}, "added_cations_1e14_per_cm2": {"Be": 3.63, "Ti": 3.63}, "method": "Learned potentials made this structure. NEP89 quenched the two films, and PET-MAD relaxed them, and then, with every mass set to 25 u, melted the middle of the stack at 5000 K, held it at 3200 K for 4.5 ps, cooled it to 1400 K in 9 ps and then to 100 K, and relaxed it. r²SCAN at 500 eV (PAW, Γ point, dipole correction) then relaxed it for up to 12 steps, towards 0.12 eV/Å. Atoms tagged 0 stayed where the potentials put them, and those tagged 2 moved as one body. The undoped stacks' and crystalline oxides' values were calculated beforehand in the DFT code, with the same PAW files. A threshold shift is the vacuum step of a blank, which is the same stack with a layer of HfO₂, less this stack's.", "check_against_measurements": "This method missed its check: for six elements, differences between mean shifts were 0.32 V off, where 0.25 was allowed and predicting no change gives 0.44. That supports a large change's direction, and not its size. The other quantities are unchecked. No measured shift was compared for Be. Measured with Ti alone, in other stacks: about +0.25 V for 1 nm of its oxide (Maeng et al., Applied Physics Letters 96, 082905, 2010).", "limits": "There is no silicon channel, gate metal or fixed charge, and the layer was put at the interface by hand. The potentials have no explicit long-range electrostatics. PET-MAD's energies favour large dipoles more than r²SCAN's do, so it probably exaggerates differences between layers. The slab's free faces can set its gap. The melt's height is fixed by an assumed volume for each oxide, which the added thickness mostly repeats.", "note": "This is one small glass. Its step scatters from glass to glass by 0.6 to 1.2 V, depending on the layer, so only the mean of many is a prediction. A state's shares are as the DFT code divides it among the atoms, and another division would give other shares.", "zero_of_the_shifts": "The blank only adds HfO₂ to HfO₂, which should shift nothing, yet its vacuum step lies 0.26 ± 0.05 V from that of the stack with no layer, for an unknown cause. So the zero of these shifts is unsure by about that much, and those from the blank were mostly more negative than the measured ones.", "threshold_shift_of_all_cells_V": {"mean": 0.081, "standard_error": 0.068, "cells": 128, "mean_from_the_stack_with_no_layer": 0.345}, "r2SCAN": {"vacuum_step_hafnia_less_silica_eV": -0.86, "slab_gap_eV": 3.136, "highest_filled_state_shares": {"O": 0.95, "Si": 0.0, "Hf": 0.04, "Ti": 0.0, "Be": 0.0}, "lowest_empty_state_shares": {"O": 0.21, "Si": 0.01, "Hf": 0.01, "Ti": 0.76, "Be": 0.01}, "threshold_shift_V": -0.43, "largest_force_left_eV_per_angstrom": 0.068, "dopants": {"Be": {"effective_coordination_number": 2.82, "oxygen_bond_angstrom": 1.531, "share_of_its_oxygens_on_Si": 0.5, "share_of_its_oxygens_on_Hf": 0.5}, "Ti": {"effective_coordination_number": 4.46, "oxygen_bond_angstrom": 1.876, "share_of_its_oxygens_on_Si": 0.42, "share_of_its_oxygens_on_Hf": 0.68}}, "Si_O_Si_bridges": 41, "oxygens_on_one_Si": 14, "O_O_bonds": 0}, "structure_from_the_learned_potentials": {"cell_angstrom": [10.5, 10.5, 28.0], "elements": "O Si O Si O O O Si Si Si Si O O O O O O O Si O O O O O O O O Si Si O O O Si Si Si Si O O O O O Si O Si Si O O Si O O O Si Si Si O O Si O O O O O O O O O O Si Si O O Si O O O Hf Hf O O O O Hf Hf O O Hf O O O Hf Hf O Hf O O O O O O Hf Hf Hf O Hf Hf O O O O O O O O O Hf Hf Hf O O O O Hf Hf O O O Hf O O Hf O Hf Hf O Hf O O O O Hf O O O O O O O Ti Ti Be Ti O Ti Be Be O O O Be O O O O O", "tags": "00011100100010000111001100100010110000110000111000011111110011111011111012211122112222122111112111222211121111111112222122222211112121212212222211111111111111111111", "positions_angstrom": [[5.39, 8.342, 5.647], [2.246, 3.444, 5.73], [2.34, 6.485, 7.715], [0.577, 8.83, 11.028], [9.118, 5.274, 10.541], [5.278, 8.797, 14.931], [1.194, 2.421, 5.013], [0.856, 8.887, 6.229], [7.684, 4.663, 9.872], [4.861, 2.137, 6.345], [2.404, 6.354, 6.086], [0.125, 1.775, 7.338], [9.793, 8.96, 10.035], [1.341, 10.381, 5.792], [5.27, 7.155, 7.962], [6.27, 3.005, 6.357], [5.158, 4.375, 8.205], [3.038, 3.881, 9.613], [1.647, 1.248, 10.995], [5.628, 6.872, 12.712], [3.773, 2.955, 5.438], [7.704, 4.504, 8.241], [7.414, 9.554, 12.76], [3.905, 5.992, 10.925], [3.962, 6.274, 5.717], [1.108, 8.76, 7.826], [1.835, 8.095, 10.212], [6.443, 4.4, 7.21], [5.823, 9.786, 6.26], [7.312, 9.922, 5.671], [7.649, 10.471, 10.231], [1.628, 7.661, 5.49], [5.39, 6.65, 11.137], [9.947, 2.296, 12.713], [0.986, 2.712, 8.318], [5.941, 8.342, 8.818], [6.418, 5.698, 6.218], [5.719, 9.681, 7.889], [1.055, 10.317, 11.3], [0.241, 8.197, 12.464], [4.353, 1.982, 7.896], [0.433, 1.247, 5.834], [5.031, 0.62, 5.787], [8.786, 10.09, 6.224], [10.039, 7.324, 13.678], [5.38, 8.09, 10.32], [1.971, 4.968, 16.226], [1.553, 7.498, 8.728], [9.752, 8.802, 5.961], [9.444, 0.815, 5.372], [1.853, 4.984, 5.395], [2.933, 4.711, 11.021], [0.151, 5.205, 9.898], [2.014, 6.376, 15.373], [0.859, 2.309, 11.908], [6.352, 1.387, 11.912], [7.619, 0.328, 11.829], [5.112, 2.654, 10.296], [0.121, 3.906, 8.965], [8.699, 10.322, 7.84], [7.565, 8.205, 8.901], [6.538, 5.659, 10.475], [9.284, 3.715, 12.665], [0.255, 6.539, 9.032], [1.56, 1.687, 9.446], [2.088, 3.343, 7.329], [1.341, 5.142, 11.028], [8.499, 9.498, 9.236], [4.359, 3.206, 8.969], [7.672, 3.18, 10.408], [8.99, 1.103, 12.144], [5.295, 6.881, 6.36], [3.406, 2.032, 18.457], [7.745, 0.567, 22.983], [7.417, 9.317, 21.17], [5.211, 5.817, 18.53], [7.264, 9.021, 14.659], [1.058, 7.612, 19.345], [10.186, 0.572, 22.932], [4.888, 9.323, 20.973], [8.891, 7.787, 18.711], [1.436, 6.022, 18.208], [1.055, 4.067, 21.458], [2.494, 4.066, 22.985], [4.936, 7.572, 22.932], [8.891, 5.817, 22.558], [3.19, 5.163, 18.553], [7.745, 4.067, 22.987], [2.168, 2.317, 21.171], [10.135, 2.259, 18.753], [8.334, 7.147, 16.81], [10.166, 1.911, 14.282], [5.445, 3.089, 15.451], [6.248, 0.616, 19.247], [2.495, 0.566, 22.984], [7.365, 3.19, 14.916], [7.475, 9.009, 16.864], [8.926, 1.946, 17.035], [7.417, 2.318, 21.171], [3.64, 5.816, 22.56], [3.64, 9.316, 22.558], [6.305, 4.068, 21.46], [3.312, 2.566, 15.748], [8.995, 5.409, 19.143], [10.209, 9.247, 18.897], [2.167, 9.317, 21.17], [7.711, 0.422, 15.277], [5.607, 7.646, 19.361], [8.98, 0.393, 18.916], [8.637, 3.551, 19.086], [6.019, 4.118, 19.432], [0.63, 4.307, 19.205], [4.822, 3.916, 17.222], [3.492, 3.726, 12.202], [5.301, 2.383, 18.778], [1.054, 0.567, 21.459], [8.891, 2.318, 22.56], [10.186, 4.072, 22.929], [10.14, 2.324, 20.974], [6.03, 1.7, 16.959], [7.746, 7.567, 22.984], [1.055, 7.567, 21.456], [8.89, 9.317, 22.559], [2.495, 7.566, 22.983], [10.139, 9.326, 20.973], [10.139, 5.826, 20.973], [7.489, 0.399, 17.559], [4.856, 6.87, 16.829], [1.0, 0.592, 19.396], [3.827, 8.492, 16.301], [2.167, 5.816, 21.17], [2.207, 0.423, 17.684], [6.305, 7.567, 21.459], [0.685, 9.743, 17.266], [6.304, 0.566, 21.458], [7.313, 5.847, 17.934], [7.418, 5.816, 21.172], [10.186, 7.572, 22.929], [1.994, 7.408, 16.676], [3.64, 2.316, 22.56], [4.89, 2.323, 20.976], [4.935, 4.071, 22.931], [4.936, 0.569, 22.931], [4.889, 5.826, 20.975], [3.196, 1.101, 11.506], [8.996, 6.356, 12.996], [4.619, 1.673, 13.989], [5.324, 6.577, 14.521], [8.636, 2.0, 15.256], [9.078, 5.098, 12.256], [4.441, 2.132, 12.185], [7.047, 6.929, 15.187], [2.798, 3.477, 17.221], [4.713, 8.913, 19.39], [3.518, 1.191, 15.05], [3.081, 10.456, 15.824], [0.758, 6.5, 14.397], [3.354, 6.975, 14.665], [6.548, 2.3, 10.656], [3.757, 9.406, 18.202], [9.962, 5.898, 17.405], [9.261, 8.157, 14.874], [1.221, 2.301, 17.367], [5.13, 4.831, 14.572]]}, "structure_after_r2SCAN": {"cell_angstrom": [10.5, 10.5, 28.0], "elements": "O Si O Si O O O Si Si Si Si O O O O O O O Si O O O O O O O O Si Si O O O Si Si Si Si O O O O O Si O Si Si O O Si O O O Si Si Si O O Si O O O O O O O O O O Si Si O O Si O O O Hf Hf O O O O Hf Hf O O Hf O O O Hf Hf O Hf O O O O O O Hf Hf Hf O Hf Hf O O O O O O O O O Hf Hf Hf O O O O Hf Hf O O O Hf O O Hf O Hf Hf O Hf O O O O Hf O O O O O O O Ti Ti Be Ti O Ti Be Be O O O Be O O O O O", "tags": "00011100100010000111001100100010110000110000111000011111110011111011111012211122112222122111112111222211121111111112222122222211112121212212222211111111111111111111", "positions_angstrom": [[5.39, 8.342, 5.647], [2.246, 3.444, 5.73], [2.34, 6.485, 7.715], [0.579, 8.848, 11.009], [9.125, 5.338, 10.517], [5.236, 8.926, 14.883], [1.194, 2.421, 5.013], [0.856, 8.887, 6.229], [7.684, 4.725, 9.869], [4.861, 2.137, 6.345], [2.404, 6.354, 6.086], [0.125, 1.775, 7.338], [9.81, 8.966, 10.002], [1.341, 10.381, 5.792], [5.27, 7.155, 7.962], [6.27, 3.005, 6.357], [5.158, 4.375, 8.205], [3.044, 3.887, 9.602], [1.685, 1.25, 10.982], [5.606, 6.961, 12.691], [3.773, 2.955, 5.438], [7.704, 4.504, 8.241], [7.474, 9.621, 12.736], [3.91, 6.001, 10.915], [3.962, 6.274, 5.717], [1.108, 8.76, 7.826], [1.831, 8.089, 10.212], [6.443, 4.4, 7.21], [5.823, 9.786, 6.26], [7.312, 9.922, 5.671], [7.704, 10.529, 10.228], [1.628, 7.661, 5.49], [5.375, 6.696, 11.13], [10.021, 2.374, 12.708], [0.986, 2.712, 8.318], [5.941, 8.342, 8.818], [6.418, 5.698, 6.218], [5.719, 9.681, 7.889], [1.064, 10.332, 11.278], [0.21, 8.244, 12.444], [4.353, 1.982, 7.896], [0.433, 1.247, 5.834], [5.031, 0.62, 5.787], [8.786, 10.09, 6.224], [9.983, 7.398, 13.652], [5.346, 8.126, 10.305], [1.945, 5.082, 16.171], [1.553, 7.498, 8.728], [9.752, 8.802, 5.961], [9.444, 0.815, 5.372], [1.853, 4.984, 5.395], [2.94, 4.719, 11.006], [0.157, 5.213, 9.887], [1.976, 6.487, 15.32], [0.935, 2.321, 11.908], [6.391, 1.438, 11.912], [7.674, 0.403, 11.821], [5.135, 2.668, 10.283], [0.121, 3.906, 8.965], [8.699, 10.322, 7.84], [7.562, 8.223, 8.923], [6.54, 5.727, 10.461], [9.428, 3.82, 12.623], [0.257, 6.535, 9.004], [1.581, 1.692, 9.434], [2.088, 3.343, 7.329], [1.35, 5.156, 11.011], [8.504, 9.516, 9.241], [4.364, 3.206, 8.966], [7.681, 3.263, 10.455], [9.028, 1.211, 12.135], [5.295, 6.881, 6.36], [3.411, 2.174, 18.389], [7.709, 0.72, 22.926], [7.381, 9.47, 21.113], [5.192, 5.971, 18.474], [7.217, 9.137, 14.635], [1.038, 7.751, 19.286], [10.15, 0.725, 22.875], [4.852, 9.476, 20.917], [8.878, 7.953, 18.641], [1.405, 6.153, 18.17], [1.018, 4.22, 21.402], [2.458, 4.219, 22.928], [4.899, 7.724, 22.875], [8.855, 5.97, 22.502], [3.167, 5.282, 18.485], [7.709, 4.22, 22.93], [2.132, 2.47, 21.114], [10.107, 2.413, 18.696], [8.322, 7.283, 16.765], [10.207, 2.0, 14.28], [5.449, 3.198, 15.4], [6.23, 0.757, 19.191], [2.459, 0.719, 22.928], [7.356, 3.28, 14.81], [7.453, 9.142, 16.81], [8.906, 2.093, 16.992], [7.381, 2.471, 21.114], [3.603, 5.969, 22.503], [3.604, 9.468, 22.502], [6.268, 4.221, 21.403], [3.32, 2.692, 15.684], [8.945, 5.549, 19.108], [10.212, 9.393, 18.836], [2.131, 9.47, 21.113], [7.715, 0.534, 15.229], [5.574, 7.799, 19.294], [8.972, 0.532, 18.854], [8.602, 3.694, 19.034], [5.993, 4.276, 19.376], [0.59, 4.454, 19.161], [4.822, 4.051, 17.16], [3.497, 3.724, 12.176], [5.297, 2.534, 18.722], [1.018, 0.72, 21.402], [8.855, 2.47, 22.503], [10.15, 4.225, 22.872], [10.104, 2.477, 20.918], [6.044, 1.849, 16.91], [7.71, 7.72, 22.927], [1.019, 7.72, 21.4], [8.854, 9.47, 22.502], [2.459, 7.718, 22.926], [10.103, 9.479, 20.916], [10.102, 5.979, 20.916], [7.478, 0.528, 17.518], [4.804, 6.999, 16.761], [0.995, 0.74, 19.334], [3.769, 8.631, 16.24], [2.131, 5.969, 21.113], [2.19, 0.585, 17.619], [6.268, 7.72, 21.402], [0.682, 9.887, 17.2], [6.268, 0.719, 21.401], [7.283, 5.994, 17.888], [7.381, 5.969, 21.116], [10.15, 7.725, 22.872], [1.953, 7.523, 16.618], [3.604, 2.469, 22.504], [4.854, 2.476, 20.919], [4.899, 4.224, 22.874], [4.9, 0.722, 22.874], [4.852, 5.979, 20.918], [3.237, 1.083, 11.47], [8.936, 6.432, 12.967], [4.64, 1.743, 13.959], [5.281, 6.684, 14.507], [8.639, 2.111, 15.207], [9.099, 5.179, 12.226], [4.459, 2.141, 12.16], [6.996, 7.055, 15.162], [2.803, 3.624, 17.158], [4.695, 9.077, 19.331], [3.513, 1.317, 15.002], [3.055, 10.589, 15.764], [0.695, 6.573, 14.374], [3.304, 7.081, 14.594], [6.568, 2.369, 10.683], [3.735, 9.551, 18.143], [9.931, 6.035, 17.373], [9.219, 8.246, 14.841], [1.214, 2.466, 17.329], [5.11, 4.938, 14.538]]}, "run_times": ["melt and quench of 2 cells with the learned potential PET-MAD, 64 runs (164 atoms): 2,217 to 6,527 s each on 4 vCPUs (AMD EPYC, Intel Xeon).", "r²SCAN relaxation, 128 runs (164 atoms): 104 to 839 s each on 16 vCPUs (AMD EPYC, Intel Xeon).", "HSE06 single point, 4 runs (164 atoms): 380 to 562 s each on 16 vCPUs (AMD EPYC)."]}